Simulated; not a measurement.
{"formula": "Sn21O6(OH)14Cl16", "space_group": "R32", "property": "elastic stiffness", "method": {"name": "r²SCAN, from the stresses under small strains with the atoms relaxed, at 0 K", "program": "dft", "known_error": "In our tests of r²SCAN on semiconductors and insulators without moments, the bulk modulus was typically 6% from the measured one (167 crystals), and the shear modulus 4%, mostly too high (57)."}, "notes": ["The values leave out spin–orbit coupling.", "The remaining notes are on the crystal's structure and ground state.", "The gap in r²SCAN is typically 20 to 30% too narrow, by our tests."], "caution": "Some of these results are doubtful; see the notes after them.", "structure": {"cell": {"a": 10.11, "c": 43.993}, "sites": [["Sn", "6c", 0, 0, 0.0677], ["Sn", "6c", 0, 0, 0.3031], ["Sn", "6c", 0, 0, 0.4091], ["Sn", "9d", 0.2712, 0, 0], ["Sn", "18f", 0.0012, 0.7396, 0.7617], ["Sn", "18f", 0.0345, 0.2193, 0.1298], ["O", "6c", 0, 0, 0.1531], ["O", "18f", -0.0093, 0.1589, 0.6659], ["O", "18f", 0.0058, 0.8302, 0.5609], ["O", "18f", 0.0179, 0.851, 0.8967], ["H", "6c", 0, 0, 0.1751], ["H", "18f", 0.0165, 0.8607, 0.4601], ["H", "18f", 0.0983, 0.2026, 0.3472], ["Cl", "3b", 0, 0, 0.5], ["Cl", "9e", 0.632, 0, 0.5], ["Cl", "18f", 0.0016, 0.6706, 0.6266], ["Cl", "18f", 0.0058, 0.3426, 0.6011]], "relaxed_in": "r²SCAN", "starting_structure": "a calculated one from the Materials Project"}, "values": {"bulk_modulus_GPa": null, "shear_modulus_GPa": null, "young_modulus_GPa": null, "poisson_ratio": null, "elastically_stable": null, "elastic_constants_GPa": null, "density_g_per_cm3": 4.34}, "measured": ["Measured: density 4.42 g/cm³."], "ground_state": {"method": "r²SCAN", "program": "dft", "energy_above_hull_meV_per_atom": 0, "magnetic_order": "none"}, "notes_on_the_results": {"notes": ["A strain of about 1% moves atoms by up to 0.24 Å, too far for the stresses to be taken as linear in it, so there are no reliable elastic constants. The crystal is very soft along that motion, or unstable. Atoms of the site Sn4, counting that element's sites in the structure's order, move furthest, one of them roughly along c, under the strain ε₃ = +1%, ε₄ = +0.8%, ε₅ = −1.3% (x along a and y in the plane of a and b).", "A linear fit to the stresses all the same gives, in GPa, C₁₁ = 37.4, C₁₂ = 10.2, C₁₃ = 10.7, C₃₃ = 37.8, C₄₄ = 12.7, C₁₄ = 1.2 (atoms relaxed under strains of about 1%, x along a and y in the plane of a and b). Hill's mean of those gives a bulk modulus of 19.5 GPa and a shear modulus of 13.2 GPa. These numbers may be far off, and don't count as results."]}, "run_times": {"this_property": ["r²SCAN relaxation in a fixed cell for the elastic constants, 4 runs (71 atoms, 25 k-points): from 2.3 min (11 steps) to 2.5 min (12 steps) on 16 vCPUs (AMD EPYC), summing to 9.7 min."]}}